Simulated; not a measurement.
{"formula": "Ni12SnGe3", "space_group": "P4/mmm", "property": "relaxed structure and formation energy", "method": {"name": "r²SCAN", "program": "dft", "known_error": "On magnetic metals in our tests, it missed measured formation enthalpies by 0.08 eV per atom and volumes by 2% on average. Its competing phases and elements may have used any of our builds. Put on one zero, their energies agreed within 0.13 meV per atom in nine of ten, but about one magnetic run in fifty ended in another state."}, "notes": ["A learned potential took the relaxation's first steps, and DFT finished it. No distortion of lower symmetry was looked for, except any that an order of spins or orbitals brings, so the crystal may be unstable against one.", "The values with spin–orbit coupling rest on a further run, with no atom moved and the spins started along c. All the others leave it out.", "The hull is built from a list of measured and predicted phases of these elements, in the same method. Most of those were relaxed by a learned potential and then loosely by DFT, which in a few left the potential's cell as it was.", "In our tests the cohesive energies of 22 transition metals missed by 0.4 eV per atom on average, and a compound carries its elements' errors in proportion.", "The states at the Fermi level are averaged over about 0.1 eV.", "A label such as Ni1 counts that element's sites, in the structure's order.", "The formation energy is relative to ferromagnetic fcc Ni, grey Sn and diamond Ge.", "Our list of phases has no other structure of this formula, so none was compared.", "r²SCAN puts grey tin, the reference for Sn, about 0.1 eV per atom too far below white tin, the metal (against the real difference in Mehl et al., arXiv:2010.07168). So a metal's formation energy can be about 0.1 eV too high for each Sn atom, as our fit to measured intermetallics also finds, with a wide scatter. That changes its energy above the hull only where elemental Sn is a competing phase."], "caution": "Some of these results are doubtful; see the notes after them.", "structure": {"cell": {"a": 3.579, "c": 14.244}, "sites": [["Ni", "1a", 0, 0, 0], ["Ni", "1b", 0, 0, 0.5], ["Ni", "2g", 0, 0, 0.256], ["Ni", "4i", 0, 0.5, 0.1345], ["Ni", "4i", 0, 0.5, 0.3778], ["Sn", "1c", 0.5, 0.5, 0], ["Ge", "1d", 0.5, 0.5, 0.5], ["Ge", "2h", 0.5, 0.5, 0.2551]], "relaxed_in": "r²SCAN", "before_relaxation": {"source": "a calculated one from the Alexandria database", "space_group": "P4/mmm", "cell": {"a": 3.621, "c": 14.431}, "sites": [["Ni", "1a", 0, 0, 0], ["Ni", "1b", 0, 0, 0.5], ["Ni", "2g", 0, 0, 0.2558], ["Ni", "4i", 0, 0.5, 0.1342], ["Ni", "4i", 0, 0.5, 0.3777], ["Sn", "1c", 0.5, 0.5, 0], ["Ge", "1d", 0.5, 0.5, 0.5], ["Ge", "2h", 0.5, 0.5, 0.255]]}}, "values": {"formation_energy_eV_per_atom": -0.209, "energy_above_hull_meV_per_atom": 8, "cohesive_energy_eV_per_atom": 4.63, "band_gap_eV": 0.0, "states_at_fermi_level_per_eV_per_atom": 0.44, "unenhanced_sommerfeld_coefficient_mJ_per_K2_per_mol_of_atoms": 1.04, "density_g_per_cm3": 9.47, "volume_Å3_per_atom": 11.41, "magnetic_order": "ferromagnetic", "kind_of_order_is_decided_in_this_method": false, "net_moment_μB_per_formula_unit": 0.56, "formation_energy_with_spin_orbit_eV_per_atom": -0.209, "band_gap_with_spin_orbit_eV": 0.0, "states_at_fermi_level_with_spin_orbit_per_eV_per_atom": 0.46, "dimensions_of_bonding": 3, "is_polar": false, "nearest_neighbours_Å": {"Ni–Ge": 2.48, "Ni–Ni": 2.49, "Ni–Sn": 2.53}, "neighbours": {"Ni1": "4 Sn at 2.53 Å and 8 Ni at 2.62 Å [cuboctahedron]", "Ni2, Ni3 and Ni5": "8 Ni at 2.49 to 2.53 Å and 4 Ge at 2.50 to 2.53 Å [cuboctahedron]", "Ni4": "2 Ge at 2.48 Å, 8 Ni (2 at 2.49, 4 at 2.53 and 2 at 2.62 Å) and 2 Sn at 2.62 Å [cuboctahedron]", "Sn": "12 Ni (4 at 2.53 and 8 at 2.62 Å) [cuboctahedron]", "Ge1 and Ge2": "12 Ni at 2.48 to 2.53 Å [cuboctahedron]"}, "shortest_distances_of_other_pairs_Å": {"Ge–Ge": 3.49, "Sn–Sn": 3.58, "Sn–Ge": 3.63}, "lowest_mixture_of_other_formulas": [{"formula": "Ni3Ge", "space_group": "Pm-3m", "share_of_atoms": 0.75, "formation_energy_eV_per_atom": -0.244, "structure_is_from": "the Materials Project"}, {"formula": "Ni3Sn2", "space_group": "Pnma", "share_of_atoms": 0.156, "formation_energy_eV_per_atom": -0.215, "structure_is_from": "the Materials Project"}, {"formula": "Ni", "share_of_atoms": 0.094}], "energy_above_that_mixture_meV_per_atom": 8}, "notes_on_the_results": {"notes": ["The relaxed crystal is itself among the listed phases, one from Alexandria.", "The magnetic order is undecided, since the lowest states are too close to rank with confidence. DFT often gives a metal weak moments that the real one lacks, so this one's may not be real."]}, "run_times": {"relaxation_and_ground_state": ["The learned potential PET-OMat, first guess at the structure, which DFT may not use (16 atoms): 10 s on 4 vCPUs (AMD EPYC).", "r²SCAN single point, 11 runs (16 atoms): from 12 s (196 k-points, light settings) to 38 s (196 k-points, spin-polarised, light settings) on 4 vCPUs (AMD EPYC), summing to 4.7 min.", "r²SCAN single point, 3 runs (16 atoms): from 16 s (196 k-points, spin-polarised, light settings) to 35 s (1,176 k-points, spin-polarised) on 16 vCPUs (AMD EPYC), summing to 72 s.", "r²SCAN relaxation (16 atoms, 256 k-points, spin-polarised, 6 steps): 24 s on 16 vCPUs (AMD EPYC).", "r²SCAN single point with band energies (16 atoms, 1,176 k-points, bands at 141 k-points, spin-polarised): 59 s on 16 vCPUs (AMD EPYC).", "r²SCAN single point with density of states (16 atoms, 98 k-points, 784-point k-mesh for the density of states, spin-polarised): 21 s on 16 vCPUs (AMD EPYC).", "r²SCAN+SOC single point with density of states (16 atoms, 98 k-points, 784-point k-mesh for the density of states): 66 s on 16 vCPUs (AMD EPYC).", "Together these used 84 vCPU-minutes."]}}